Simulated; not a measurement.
{"formula": "Ba2MgIn3Sn4", "space_group": "P-4m2", "property": "relaxed structure and formation energy", "method": {"name": "r²SCAN", "program": "dft", "known_error": "On alloys and other crystals with few anions or none in our tests, it missed measured formation enthalpies by 0.05 eV per atom and volumes by 1.5% on average. Its competing phases and elements may have used any of our builds. Put on one zero, their energies agreed within 0.13 meV per atom in nine of ten, but about one magnetic run in fifty ended in another state."}, "notes": ["A learned potential took the relaxation's first steps, and DFT finished it. No distortion of lower symmetry was looked for, except any that an order of spins or orbitals brings, so the crystal may be unstable against one.", "The values with spin–orbit coupling rest on a further run, with no atom moved. All the others leave it out.", "The hull is built from a list of measured and predicted phases of these elements, in the same method. Most of those were relaxed by a learned potential and then loosely by DFT, which in a few left the potential's cell as it was.", "The states at the Fermi level are averaged over about 0.1 eV.", "A label such as In1 counts that element's sites, in the structure's order.", "Our list of phases has no other structure of this formula, so none was compared.", "r²SCAN puts grey tin, the reference for Sn, about 0.1 eV per atom too far below white tin, the metal (against the real difference in Mehl et al., arXiv:2010.07168). So a metal's formation energy can be about 0.1 eV too high for each Sn atom, as our fit to measured intermetallics also finds, with a wide scatter. That changes its energy above the hull only where elemental Sn is a competing phase."], "values": {"formation_energy_eV_per_atom": -0.46, "energy_above_hull_meV_per_atom": 33, "cohesive_energy_eV_per_atom": 3.06, "band_gap_eV": 0.0, "states_at_fermi_level_per_eV_per_atom": 0.28, "unenhanced_sommerfeld_coefficient_mJ_per_K2_per_mol_of_atoms": 0.66, "density_g_per_cm3": 5.95, "volume_Å3_per_atom": 31.19, "magnetic_order": "none", "formation_energy_with_spin_orbit_eV_per_atom": -0.463, "band_gap_with_spin_orbit_eV": 0.0, "states_at_fermi_level_with_spin_orbit_per_eV_per_atom": 0.29, "dimensions_of_bonding": 3, "is_polar": false, "nearest_neighbours_Å": {"In–Sn": 2.85, "Mg–Sn": 2.98, "Ba–Sn": 3.82}, "neighbours": {"Ba": "8 Sn (4 at 3.82 and 4 at 3.99 Å), 2 Mg at 3.89 Å and 7 In (2 at 3.89, 4 at 3.97 and 1 at 4.16 Å) [1 more Sn at 4.28 Å]", "Mg": "4 Sn at 2.98 Å, 4 In at 3.72 Å and 4 Ba at 3.89 Å", "In1": "4 Sn at 2.98 Å, 4 Mg at 3.72 Å and 4 Ba at 3.89 Å", "In2": "5 Sn (1 at 2.85 and 4 at 2.97 Å) and 5 Ba (4 at 3.97 and 1 at 4.16 Å)", "Sn1 and Sn2": "4 In at 2.97 Å, 4 Sn at 3.72 Å and 4 Ba at 3.82 Å", "Sn3": "3 In (1 at 2.85 and 2 at 2.98 Å), 2 Mg at 2.98 Å and 4 Ba at 3.99 Å [1 more Ba at 4.28 Å]"}, "lowest_mixture_of_other_formulas": [{"formula": "BaIn4", "space_group": "I4/mmm", "share_of_atoms": 0.375, "formation_energy_eV_per_atom": -0.513, "structure_is_from": "the Materials Project"}, {"formula": "BaSn2", "space_group": "P-3m1", "share_of_atoms": 0.3, "formation_energy_eV_per_atom": -0.696, "structure_is_from": "the Materials Project"}, {"formula": "BaMg4Sn3", "space_group": "P4/mmm", "share_of_atoms": 0.2, "formation_energy_eV_per_atom": -0.464, "structure_is_by_analogy": true}, {"formula": "Sn", "share_of_atoms": 0.125}], "energy_above_that_mixture_meV_per_atom": 33}, "structure": {"cell": {"a": 5.257, "c": 11.284}, "sites": [["Ba", "2g", 0, 0.5, 0.2542], ["Mg", "1a", 0, 0, 0], ["In", "1b", 0.5, 0.5, 0], ["In", "2g", 0, 0.5, 0.6229], ["Sn", "1c", 0.5, 0.5, 0.5], ["Sn", "1d", 0, 0, 0.5], ["Sn", "2g", 0, 0.5, 0.8751]], "relaxed_in": "r²SCAN", "before_relaxation": {"source": "a calculated one from the Alexandria database", "space_group": "P-4m2", "cell": {"a": 5.12, "c": 12.213}, "sites": [["Ba", "2g", 0, 0.5, 0.2527], ["Mg", "1a", 0, 0, 0], ["In", "1b", 0.5, 0.5, 0], ["In", "2g", 0, 0.5, 0.6311], ["Sn", "1c", 0.5, 0.5, 0.5], ["Sn", "1d", 0, 0, 0.5], ["Sn", "2g", 0, 0.5, 0.8702]]}}, "notes_on_the_results": {"notes": ["The formation energy is relative to bcc Ba, hcp Mg, tetragonal In and grey Sn.", "No lower state came from starting with parallel or opposed spins."]}, "run_times": {"relaxation_and_ground_state": ["The learned potential PET-MAD, first guess at the structure, which DFT may not use (10 atoms): 10 s on 4 vCPUs (AMD EPYC).", "r²SCAN single point, 7 runs (10 atoms): from 15 s (100 k-points, light settings) to 27 s (100 k-points, spin-polarised, light settings) on 4 vCPUs (AMD EPYC), summing to 2.4 min.", "r²SCAN single point, 2 runs (20 atoms, spin-polarised, light settings): 13 s (50 k-points) and 18 s (75 k-points) on 16 vCPUs (AMD EPYC).", "r²SCAN relaxation (10 atoms, 128 k-points, 5 steps): 11 s on 16 vCPUs (AMD EPYC).", "r²SCAN single point with band energies (10 atoms, 144 k-points, bands at 91 k-points): 18 s on 16 vCPUs (AMD EPYC).", "r²SCAN single point with density of states (10 atoms, 64 k-points, 512-point k-mesh for the density of states): 31 s on 4 vCPUs (AMD EPYC).", "r²SCAN+SOC single point with density of states (10 atoms, 64 k-points, 512-point k-mesh for the density of states): 31 s on 16 vCPUs (AMD EPYC).", "Together these used 37 vCPU-minutes."]}}